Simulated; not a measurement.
{"formula": "BaH2", "space_group": "Pnma", "property": "relaxed structure and ground state", "method": {"name": "revPBE", "program": "dft", "in_general": "The crystal is relaxed with density functional theory in a plane-wave PAW code, using revPBE, a GGA functional, with spin. DFT starts from a learned potential's guess (PET-MAD or PET-OMat) where that lies near the starting structure, and from the starting structure too where the guess goes far. A few collinear magnetic orders are tried wherever a moment survives, and the relaxation keeps the starting symmetry unless such an order lowers it. All this is at 0 K, for perfectly ordered crystals, without zero-point energy, spin–orbit coupling, a Hubbard U or long-range dispersion forces."}, "structure": {"cell": {"a": 6.925, "b": 4.2, "c": 7.927}, "sites": [["Ba", "4c", 0.2387, 0.25, 0.1119], ["H", "4c", 0.3561, 0.25, 0.428], ["H", "4c", 0.472, 0.25, 0.8219]], "relaxed_in": "revPBE", "starting_structure": "a measured one from the Crystallography Open Database", "before_relaxation": {"space_group": "Pnma", "cell": {"a": 6.792, "b": 4.168, "c": 7.858}, "sites": [["Ba", "4c", 0.2397, 0.25, 0.1114], ["H", "4c", 0.354, 0.25, 0.4135], ["H", "4c", 0.457, 0.25, 0.826]]}}, "values": {"volume_Å3_per_atom": 19.21, "density_g_per_cm3": 4.01, "formation_energy_eV_per_atom": -0.446, "band_gap_eV": 3.02, "least_direct_gap_eV": 3.54, "magnetic_order": "none"}, "measured": ["Measured at an unlisted temperature: a = 6.792 Å, b = 4.168 Å and c = 7.858 Å (Zeitschrift für Kristallographie 209, 458, 1994; COD 8103886). The relaxed volume is 3.6% larger. In the measured cell, the relaxed fractional coordinates put every atom but H within 0.01 Å of its measured place, and every H within 0.12 Å. A measured place of H is often rough, above all where it was found with X-rays, which hardly see H and put it too near the atom that it is bonded to."], "notes_on_the_results": {"notes": ["Relaxed BaH₂: space group Pnma, 12 atoms in the primitive cell, 19.21 Å³ per atom, 4.01 g/cm³", "Neighbours: Ba has 9 H at 2.63 to 3.05 Å. H1 has 4 Ba (1 at 2.63, 2 at 2.64 and 1 at 2.67 Å). H2 has 5 Ba (1 at 2.81, 2 at 2.95 and 2 at 3.05 Å).", "Formation energy: −0.446 eV per atom, from bcc Ba (space group Im-3m) and H₂ molecules.", "Magnetism: no moments survive from a start with parallel spins.", "Band gap (revPBE): 3.02 eV, indirect, from a point near k = (0.25, 0, 0) to a point near k = (0.42, 0.35, 0.04). The least direct gap is 3.54 eV, at a point near k = (0.4, 0.34, 0.04). Here k is in the reciprocal axes of the conventional cell."]}, "run_times": {"this_calculation": ["revPBE single point, 2 runs (12 atoms): 10 s (54 k-points, spin-polarised) and 13 s (168 k-points) on 4 vCPUs (Intel Xeon).", "revPBE relaxation (12 atoms, 54 k-points, 5 steps): 12 s on 4 vCPUs (Intel Xeon).", "revPBE single point with band energies, 3 runs (12 atoms, 54 k-points): from 9 s (bands at 30 k-points) to 14 s (bands at 69 k-points) on 4 vCPUs (Intel Xeon), summing to 32 s.", "Together these used 4.5 vCPU-minutes."]}}